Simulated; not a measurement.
{"film": "amorphous Ga–Zn oxide (Ga:Zn = 5:1)", "defect": "an added water molecule", "series": "Water molecules in amorphous Ga–Zn oxide (Ga:Zn = 5:1), from site to site", "method": "Plane-wave PAW DFT in our DFT code, at the one k-point (¼, ¼, ¼) and at the film's own fixed lattice. r²SCAN found the structures, with the middle of a smooth cutoff at 330 eV in the searches and then at 540 eV. HSE06, DD-PBE0 and HISS are single points at those structures, at 510 eV. DD-PBE0 has 1/ε∞ = 0.309 of exact exchange, by the film's calculated ε∞, and HISS is a double range-separated hybrid. An even number of electrons was relaxed without spin, and then tested for a lower magnetic state in r²SCAN, but not in the hybrids. \"HSE06, relaxed\" is no single point, but has each structure converged again in HSE06. At each charge DFT relaxed starting structures about the site. Where a first round of those gave a form of the wanted sort, with an even number of electrons, a learned potential proposed more. The lowest form of that sort was taken, which needn't be the lowest in the cell. Where hops were searched, it then settled, step by step, into any lower minimum that it reaches with its charge kept, either over less than 0.2 eV or, if that minimum is no hop away, by a way no higher than its lowest hop. The film wasn't annealed about it. Only the neutral molecule was searched, whole or split into two hydroxyls. For those, each H in turn was also tried on every O within 6 Å of the chosen one, so they needn't be neighbours. The first starts lay within about 3.5 Å of the chosen O, and were followed wherever they relaxed to. No dispersion correction was added, which would lower a molecule's energy in the film. Its turning and rattling are treated as harmonic vibrations, which is crude in a wide void. A formation energy counts from the free molecule at rest. The edges are from a 2×2×2 mesh through Γ. Electrons that spread over more than a quarter of the atoms are the band's, and give no value. Atoms' charges and spins, lengths and harmonic wavenumbers are r²SCAN's, the last with all but the defect's own atoms held. A free energy adds the ideal gases, those atoms' modes and an O₂'s spin states, less the chosen O's three modes for each O of the film that those atoms include or replace, and no other change in the film's vibrations or edges. To see whether the glass itself had relaxed, each of r²SCAN's forms was undone and relaxed, which can miss a gain. A form one hop away wasn't, and may include one. It's the end of a hop that was recorded, and others may end lower. In, Ga and Zn count as bonded to O, F or N within 2.65, 2.35 and 2.5 Å, and to Cl within 0.35 more. Two anions are bonded within 2.1 Å, or 2.3 with Cl. A metal's count of O leaves out an added O₂. Its bond to O is broken or made if it passes that length by 0.15 Å on both sides. Coordinates are in Å from the middle of the defect's anions, or from the O that has most of a lone hole, as are a form's distances to the chosen site and to other forms. The film's change leaves out any atom that is added or taken out, with its bonds.", "film's_making": "The film is modelled by 8 cubic, periodic and stoichiometric cells of 174 atoms, with no surface and no hydrogen of their own. A learned potential cooled each from a melt, at 10 K/ps from 1,900 to 700 K, at no pressure. r²SCAN relaxed the cells to zero pressure, though a cube keeps a shear stress of about 1 GPa, and aged them: it put a vacancy (neutral, and +2) or a proton at each O, or a hydride beside each metal atom, relaxed, undid that and relaxed again, and kept any form that was over 0.04 eV lower with no O–O or metal–metal bond. A wider search can still find lower ones. A sputtered or ALD film isn't made so, and its structure may differ.", "known_errors": "At 30 sites of ten such defects in three compositions, r²SCAN's search was repeated with up to twice the starts and other random shakes. Of their 55 forms, 51 kept their energy within 0.05 eV. The other four differed by 0.3 to 0.5 eV (20 to 35% of r²SCAN's mean gap), two each way, so a search can miss a lower form. In cells four times as large, relaxed again in r²SCAN at the lower cutoff and with no new search, 55 formation energies moved by 0.13 eV, and 39 levels by 0.12 (root mean squares; both about 9% of that gap). Those of charged added O, of two holes and of two trapped electrons moved by up to 0.5. At the same structures, 16 r²SCAN levels differed in VASP by 0.04 eV, and 47 formation energies by 0.08 (root mean squares; 3 and 6% of that gap).", "lab_check": "No energy or level of this defect in an amorphous film was compared with a measurement, so those and their trends with composition are unchecked. In crystals, the enthalpies of making Zn(OH)₂, GaOOH and In(OH)₃ from their metals' oxides and water vapour were compared with measured ones, at 298 K and with r²SCAN's harmonic modes. HSE06's were 20% off (0.14 eV for each H₂O; a root mean square), within our bar of 0.2 eV, DD-PBE0's 19%, HISS's 18% and r²SCAN's 6%. HSE06's changes between metals were off by 97% of the measured changes (0.2 eV), which misses our bar of 50%, mostly as it binds GaOOH's water too weakly. The other hybrids' were about as far off, and r²SCAN's by 25%.", "cell": {"atoms": "Ga60 Zn12 O102", "side_Å": 12.83, "film's_density_g/cm³": 5.2}, "site": "cell 3, site 112, an O that was chosen beside its cell's widest void", "cell's_gap_eV": {"r²SCAN": 2.12, "HSE06": 3.35, "DD-PBE0": 4.66, "HISS": 4.3, "HSE06, relaxed": 3.4}, "charges": [{"charge": "0", "starting_structures": "179", "it_is": "two hydroxyls", "its_anions": [{"atom": "O", "its_metals_(and_how_many_O_each_has)": "Ga at 1.90 Å (5 O), Ga at 1.93 Å (5 O), Zn at 2.18 Å (5 O)", "Bader_charge_e": -1.34}, {"atom": "O", "its_metals_(and_how_many_O_each_has)": "Ga at 1.89 Å (5 O)", "Bader_charge_e": -1.25}], "hydrogen": [{"nearest_O_Å": 0.963, "next_O_Å": 2.55, "between_those_O_Å": 2.73, "nearest_O's_metals": "Ga at 1.89 Å (5 O)", "other_H_Å": 1.906, "Bader_charge_e": 0.58}, {"nearest_O_Å": 1.079, "next_O_Å": 1.35, "between_those_O_Å": 2.42, "nearest_O's_metals": "Ga at 1.90 Å (5 O), Ga at 1.93 Å (5 O), Zn at 2.18 Å (5 O)", "other_H_Å": 1.906, "Bader_charge_e": 0.65}], "from_the_chosen_site_Å": 4.35, "film's_change": {"furthest_move": "O by 1.17 Å", "move_over_0.5_Å": "1 O", "bonds_broken": "1 Ga–O", "bonds_made": "1 Zn–O"}, "atoms_within_3.5_Å_xyz": "H 0.08 -0.11 -0.09; O 1.04 -0.26 -0.56; O -1.04 0.26 0.56; H -1.42 1.04 0.14; Ga 1.47 1.54 -1.13; Ga -0.42 0.66 2.31; O -0.61 -2.24 -1.00; Ga 2.41 -0.36 0.75; Zn 0.23 -0.99 -2.45; O 1.34 -0.23 2.28; O 0.39 2.84 -0.28; O 0.76 0.90 -2.75; Ga 0.93 -2.99 -0.34; O 2.80 1.49 0.26; O 2.19 -2.32 0.87; O -1.30 -0.75 3.14", "its_own_atoms'_wavenumbers_cm⁻¹": [3795, 1820, 1418, 1264, 803, 576, 571, 520, 466, 432, 233, 179], "formation_energy_eV": {"r²SCAN": -0.88, "HSE06": -0.6, "DD-PBE0": -0.68, "HISS": -0.85, "HSE06, relaxed": -0.59}, "to_add_for_a_free_energy_eV": {"against": "0.01 bar of H₂O", "100 °C": 0.81}, "lowest_form_of_the_other_sort": {"it_is": "a whole molecule", "its_anions": [{"atom": "O", "its_metals_(and_how_many_O_each_has)": "Ga at 1.96 Å (5 O)", "Bader_charge_e": -1.25}], "hydrogen": [{"nearest_O_Å": 0.967, "next_O_Å": 2.48, "between_those_O_Å": 2.99, "nearest_O's_metals": "Ga at 1.96 Å (5 O)", "other_H_Å": 1.636, "Bader_charge_e": 0.61}, {"nearest_O_Å": 1.058, "next_O_Å": 1.42, "between_those_O_Å": 2.46, "nearest_O's_metals": "Ga at 1.96 Å (5 O)", "other_H_Å": 1.636, "Bader_charge_e": 0.65}], "from_the_chosen_site_Å": 3.27, "film's_change": {"furthest_move": "O by 1.28 Å", "move_over_0.5_Å": "2 O", "bonds_broken": "1 Ga–O", "bonds_made": "1 Zn–O"}, "its_own_atoms'_wavenumbers_cm⁻¹": [3746, 2093, 1646, 1148, 752, 552, 440, 277, 183], "formation_energy_eV": {"r²SCAN": -0.88, "HSE06": -0.57, "DD-PBE0": -0.64, "HISS": -0.78, "HSE06, relaxed": -0.56}, "to_add_for_a_free_energy_eV": {"against": "0.01 bar of H₂O", "100 °C": 0.82}}}], "two_hydroxyls_over_the_whole_molecule_eV": {"r²SCAN": 0.0, "HSE06": -0.03, "DD-PBE0": -0.04, "HISS": -0.07, "HSE06, relaxed": -0.03}, "notes": ["At charge 0, the film doesn't go back once the defect is undone, but in r²SCAN stays 0.07 eV over where it began.", "In the form of the other sort, the film doesn't go back once the defect is undone, but in r²SCAN stays 0.07 eV over where it began."], "note_on_the_runs": "A run of rough relaxations has up to four, with the time of all and the steps of the longest.", "run_times": ["rough r²SCAN relaxations of a search, in our DFT code, 49 runs (174 to 177 atoms): 55 to 2,513 s each on 4 vCPUs (AMD EPYC, Intel Xeon).", "relaxations with a learned potential, and not DFT (177 atoms): 9 s on one shared H100.", "r²SCAN relaxation and single point, in our DFT code, 5 runs (174 to 177 atoms): 191 to 388 s each on 8 vCPUs (AMD EPYC, Intel Xeon).", "single points in HSE06, DD-PBE0, HISS, with the search for lower states, in our DFT code, 3 runs (174 to 177 atoms): 44 to 65 s each on one H100.", "HSE06 relaxation and single point, in our DFT code, 3 runs (174 to 177 atoms): 22 to 29 s each on one H100.", "r²SCAN force constants by finite differences, in our DFT code, 3 runs (174 to 177 atoms): 237 to 1,286 s each on 8 vCPUs (AMD EPYC, Intel Xeon).", "the molecule H₂O in each method, with its modes, in our DFT code (3 atoms): 202 s on 8 vCPUs (AMD EPYC).", "single points in r²SCAN, HSE06, DD-PBE0, HISS, with the search for lower states, in our DFT code (174 atoms): 124 s on one H100.", "single points in HSE06, with the search for lower states, in our DFT code (174 atoms): 39 s on one H100."]}